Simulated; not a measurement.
{"formula": "K3As11", "space_group": "Pbcn", "property": "orbital make-up of the electronic states", "method": {"name": "r²SCAN+rVV10, with Löwdin's projections of the states", "program": "our DFT code", "known_error": "In our tests on 61 crystals, our DFT code and VASP agreed within 0.05 eV on a centre and 1 point on a share nine times in ten, but another choice of orbitals often changes a share by 10 to 60% of itself, and typically moves a centre by 0.1 eV, or by 0.3 for an early metal's d and 0.7 for a metal's p."}, "notes": ["Our DFT code projects the states on free atoms' orbitals, made orthogonal by Löwdin's method, and our own script averages over energy, so counts and shares are approximate.", "A shell's centre is the mean energy of the middle 80% of its filled states, over all its element's atoms, and its marks are the means around their 10% and 90% points. Its count includes its share of the bonds, so a formally empty shell has one too.", "Energies are from the valence-band top, and states are counted down to −17 eV. A shell may have gaps between its marks, so its centre is a mean and needn't be a level. Weight in a distant band can pull a mark far out, and the centre too.", "The shares of the highest filled and the lowest empty state are means over any states that are degenerate with them. Those within 0.3 eV can differ, since a flatter band nearby can outweigh that state.", "The rest of the states lies in shells that aren't named, such as most elements' outer s, or in no orbital, as between the atoms. Most metals' empty p shells aren't projected on, so their neighbours' counts and shares take in part of that weight.", "The remaining notes are on the crystal's structure and ground state.", "The gap in r²SCAN+rVV10 is typically 20 to 30% too narrow, by our tests."], "structure": {"cell": {"a": 10.944, "b": 14.399, "c": 10.652}, "sites": [["K", "4c", 0, 0.2082, 0.25], ["K", "8d", 0.2333, 0.4853, 0.0895], ["As", "4c", 0, 0.9793, 0.25], ["As", "8d", 0.0249, 0.3608, 0.487], ["As", "8d", 0.0824, 0.1299, 0.8974], ["As", "8d", 0.0859, 0.3911, 0.8238], ["As", "8d", 0.1059, 0.2148, 0.554], ["As", "8d", 0.1904, 0.2446, 0.7655]], "relaxed_in": "r²SCAN+rVV10", "starting_structure": "a calculated one from the Materials Project"}, "values": {"filled_shells": {"K 3p": {"electrons_per_atom": 6.0, "centre_eV": -13.98, "lower_mark_eV": -14.1, "upper_mark_eV": -13.9}, "As 4s": {"electrons_per_atom": 1.7, "centre_eV": -10.26, "lower_mark_eV": -13.4, "upper_mark_eV": -5.0}, "As 4p": {"electrons_per_atom": 3.4, "centre_eV": -2.7, "lower_mark_eV": -8.1, "upper_mark_eV": -0.4}}, "shares_within_0.3_eV_of_the_valence_band_top_percent": {"As 4p": 94, "As 4s": 2, "the rest": 4}, "shares_within_0.3_eV_of_the_conduction_band_bottom_percent": {"As 4p": 77, "As 4s": 11, "the rest": 12}, "shares_of_the_highest_filled_state_percent": {"As 4p": 94, "As 4s": 1, "the rest": 4}, "shares_of_the_lowest_empty_state_percent": {"As 4p": 79, "As 4s": 9, "the rest": 13}}, "ground_state": {"method": "r²SCAN+rVV10", "program": "our DFT code", "energy_above_hull_meV_per_atom": 0, "magnetic_order": "none"}, "notes_on_the_results": {"notes": ["The highest energy at which K 3p holds most of the states is −13.76 eV, and the next band begins 0.95 eV above that."]}, "run_times": {"this_property": ["Our DFT code, r²SCAN+rVV10 single point with density of states (56 atoms, 3×3×3 k-mesh, 120-point k-mesh for the density of states): 14 min on 16 vCPUs (Intel Xeon)."]}}